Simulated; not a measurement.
{"formula": "RbK2PuF6", "space_group": "P2_1/c", "property": "electric field gradients and quadrupole couplings", "method": {"name": "r²SCAN+U (U = 1 eV on Pu)", "program": "dft", "known_error": "In our tests on 74 crystals, none a known magnet or with a U, 83 quadrupole couplings lay typically 10% from the measured ones, but small ones can be far off, and in four salts with nearly degenerate d orbitals Fe's Mössbauer splittings were mostly 1.6 to 3 times too large."}, "notes": ["The gradients are for atoms at rest. Vzz is the tensor's principal value of largest size. A coupling is the size of eQVzz/h, for the isotope's tabulated quadrupole moment Q (Stone, IAEA, INDC(NDS)-0833, 2021). A site's number counts its element's sites in the structure's order.", "Spin–orbit coupling is left out, which can move the gradients at and beside Pu. In our tests it moved some heavy elements' by next to nothing, and Bi's in Bi₂Se₃ by over half.", "The gradients are those of the magnetic state, whose order, uneven filling of the orbitals or slight distortion can give a site a gradient or an asymmetry that the structure's symmetry forbids. Where it makes a site's atoms differ, the largest is given. An NQR line leaves out the hyperfine field of that order, which would split it.", "The remaining notes are on the crystal's structure and ground state.", "With spin–orbit coupling a gap in r²SCAN+U is usually too narrow, so it needn't be nearer the real one than the gap without.", "r²SCAN+U can choose the wrong magnetic order, or give one to a crystal that really has none."], "caution": "Some of these results are doubtful; see the notes after them.", "values": {"sites": {"Rb": {"Vzz_1e21_V_per_m2": -5.94, "asymmetry": 0.37, "isotope": "87Rb", "quadrupole_coupling_size_MHz": 19.2, "highest_NQR_line_MHz": 9.81}, "K": {"Vzz_1e21_V_per_m2": -1.86, "asymmetry": 0.82, "Vzz_axis": "at 45° to its shortest bond (to F)", "isotope": "39K", "quadrupole_coupling_size_MHz": 2.71, "highest_NQR_line_MHz": 1.5}, "Pu": {"Vzz_1e21_V_per_m2": null}, "F1": {"Vzz_1e21_V_per_m2": 1.23, "asymmetry": 0.9}, "F2": {"Vzz_1e21_V_per_m2": 0.8, "asymmetry": 0.9}, "F3": {"Vzz_1e21_V_per_m2": 1.38, "asymmetry": 0.18}}}, "structure": {"cell": {"a": 6.558, "b": 6.811, "c": 11.082, "beta": 123.96}, "sites": [["Rb", "2a", 0, 0, 0], ["K", "4e", 0.2131, 0.044, 0.7252], ["Pu", "2d", 0.5, 0, 0.5], ["F", "4e", 0.1688, 0.1576, 0.4693], ["F", "4e", 0.2238, 0.7392, 0.3944], ["F", "4e", 0.4179, 0.1043, 0.2813]], "relaxed_in": "r²SCAN+U (U = 1 eV on Pu)", "starting_structure": "a calculated one from the Alexandria database"}, "ground_state": {"method": "r²SCAN+U", "program": "dft", "energy_above_hull_meV_per_atom": 44, "magnetic_order": "ferromagnetic", "kind_of_order_is_decided_in_this_method": false}, "notes_on_the_results": {"notes": ["In 10²¹ V/m², Vzz comes out as +22.5 (asymmetry 0.76) at Pu. That isn't given as a value, since the f shell may be partly filled, and this calculation can't be relied on for which of its orbitals are filled.", "Where the asymmetry is near 1, Vzz's sign and axis say little.", "The remaining notes are on the crystal's structure and ground state.", "The ground state's moments on plutonium are the spins alone, without the orbital moments that spin–orbit coupling brings. The real moments on plutonium, and their order, may be quite different, or they may vanish.", "The magnetic order is undecided, since the lowest states are too close to rank with confidence.", "The electrons with a U may settle in several states, and this is the lowest that a search found in this cell."]}, "run_times": {"this_property": ["r²SCAN+U single point with electric field gradients (20 atoms, 96 k-points, spin-polarised): 55 s on 16 vCPUs (Intel Xeon)."]}}